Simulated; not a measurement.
{"formula": "Rb2MgCdBi2", "space_group": "P-4m2", "property": "effective masses", "method": {"name": "r²SCAN+rVV10 without spin–orbit coupling or phonons, as the bare bands' conductivity masses, averaged over each edge's carriers at 300 K", "program": "The DFT code and BoltzTraP2 26.3.1", "known_error": "In our tests on two lead chalcogenides, of whose gaps spin–orbit coupling takes much, masses without it were about four times the measured ones or more."}, "notes": ["A carrier's mass is the harmonic mean over directions.", "The distance to the next band is the least at one k-point, among the states within 0.1 eV of the edge.", "Spin–orbit coupling splits a degenerate valence top, and can make the holes' density-of-states mass lighter.", "The remaining notes are on the crystal's structure and ground state.", "Without spin–orbit coupling, the gap in r²SCAN+rVV10 of a compound of Pb, Bi or Po can be far wider than the real one, as it is in PbTe and Bi₂Te₃.", "With spin–orbit coupling a gap in r²SCAN+rVV10 is usually too narrow, so it needn't be nearer the real one than the gap without."], "caution": "Some of these results are doubtful; see the notes after them.", "structure": {"cell": {"a": 4.936, "c": 8.66}, "sites": [["Rb", "2g", 0, 0.5, 0.347], ["Mg", "1a", 0, 0, 0], ["Cd", "1b", 0.5, 0.5, 0], ["Bi", "2g", 0, 0.5, 0.7993]], "relaxed_in": "r²SCAN+rVV10", "starting_structure": "a calculated one from the Open Quantum Materials Database"}, "values": {"electron_mass_mₑ": 0.076, "electron_masses_by_direction_mₑ": {"in the ab plane": 0.059, "along c": 0.17}, "electron_density_of_states_mass_mₑ": 0.074, "effective_density_of_conduction_states_at_300_K_per_cm3": 5e+17, "conduction_bottom_at": "Γ", "distance_to_the_next_conduction_band_eV": 0.55, "hole_mass_mₑ": 0.41, "hole_masses_by_direction_mₑ": {"in the ab plane": 0.28, "along c": 7.7}, "hole_density_of_states_mass_mₑ": 1.7, "effective_density_of_valence_states_at_300_K_per_cm3": 5.4e+19, "valence_top_at": "Z", "distance_to_the_next_valence_band_eV": 0.0}, "ground_state": {"method": "r²SCAN+rVV10", "program": "dft", "energy_above_hull_meV_per_atom": 0, "magnetic_order": "none"}, "notes_on_the_results": {"notes": ["Spin–orbit coupling, which is left out, takes much of HSE06's gap, so the real masses may be far from these, and even several times lighter.", "Two bands meet at the valence top, to within 5 meV.", "With spin–orbit coupling HSE06 leaves little or no gap, so the real crystal may be a semimetal without these band edges."]}, "run_times": {"this_property": ["r²SCAN+rVV10 single point with band energies, 3 runs (6 atoms, 100 k-points): from 11 s (bands at 1 k-point) to 36 s (bands at 97 k-points) on 4 vCPUs (Intel Xeon), summing to 69 s.", "r²SCAN+rVV10 single point with band energies, 4 runs (6 atoms, 100 k-points): from 9 s to 15 s (both of those: bands at 320 k-points) on 16 vCPUs (Intel Xeon), summing to 45 s.", "BoltzTraP2, band interpolation and Boltzmann transport (6 atoms, 3 bands, 596 irreducible k-points): 14 s on 4 vCPUs (AMD EPYC).", "Together these used 18 vCPU-minutes."]}}